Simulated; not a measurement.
{"formula": "KCu4(PO4)3", "space_group": "P-1", "property": "a calculation that gave no result", "of": {"calculation": "magnetocrystalline anisotropy", "settings": {"functional": "r2SCAN", "self-consistent": false}}, "method": {"name": "magnetocrystalline anisotropy, for the crystal as relaxed in r²SCAN+U (U = 3 eV on Cu)", "program": "dft"}, "notes": ["The remaining notes are on the crystal's structure and ground state.", "In our tests on ten oxides and oxychlorides of divalent Cu, the gap in r²SCAN with a U missed measured ones by 0.4 eV on average, and was from 1.0 too narrow to 0.4 too wide.", "r²SCAN+U can choose the wrong magnetic order, or give one to a crystal that really has none."], "structure": {"cell": {"a": 7.438, "b": 7.838, "c": 9.47, "alpha": 108.15, "beta": 112.87, "gamma": 92.72}, "sites": [["K", "2i", 0.1944, 0.3665, 0.1741], ["Cu", "2i", 0.1959, 0.8824, 0.2118], ["Cu", "2i", 0.2321, 0.9659, 0.5753], ["Cu", "2i", 0.2309, 0.6006, 0.596], ["Cu", "2i", 0.4744, 0.7077, 0.0522], ["P", "2i", 0.1159, 0.3539, 0.7507], ["P", "2i", 0.2015, 0.9505, 0.888], ["P", "2i", 0.4768, 0.2485, 0.5541], ["O", "2i", 0.0097, 0.6511, 0.1559], ["O", "2i", 0.0162, 0.0383, 0.1564], ["O", "2i", 0.0473, 0.4823, 0.6515], ["O", "2i", 0.0935, 0.1607, 0.6321], ["O", "2i", 0.2291, 0.8519, 0.7289], ["O", "2i", 0.25, 0.8255, 0.9929], ["O", "2i", 0.3186, 0.0711, 0.4472], ["O", "2i", 0.3363, 0.4388, 0.8737], ["O", "2i", 0.3402, 0.1366, 0.9821], ["O", "2i", 0.3661, 0.7545, 0.5174], ["O", "2i", 0.3879, 0.417, 0.5573], ["O", "2i", 0.4177, 0.7554, 0.2694]], "relaxed_in": "r²SCAN+U (U = 3 eV on Cu)", "starting_structure": "a measured one from the Crystallography Open Database"}, "ground_state": {"method": "r²SCAN+U", "program": "dft", "energy_above_hull_meV_per_atom": 0, "magnetic_order": "ferrimagnetic"}, "notes_on_the_results": {"notes": ["The anisotropy is not settled, since second variation couldn't be solved, and self-consistent runs alone aren't made for an order of so low a symmetry. The finest k-mesh has 27 points, with a smearing of 0.05 eV.", "The remaining notes are on the crystal's structure and ground state.", "Its opposed Cu moments are equal, as in an antiferromagnet, and it counts as ferrimagnetic only because no symmetry relates their sites."]}, "run_times": {"this_calculation": ["r²SCAN single point with force-theorem magnetic anisotropy, stopped by an error (40 atoms, 3×3×3 k-mesh, spin-polarised): 93 s on 16 vCPUs (AMD EPYC).", "r²SCAN single point (40 atoms, 3×3×3 k-mesh, spin-polarised): 47 s on 16 vCPUs (AMD EPYC).", "pymatgen, Ewald sums of magnetic dipoles: 1 s on 4 vCPUs (Intel Xeon).", "Together these used 37 vCPU-minutes."]}}